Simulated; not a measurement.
{"formula": "LaAgP4O12", "space_group": "P2_1/c", "property": "spin–orbit splittings at the band edges", "method": {"name": "r²SCAN with spin–orbit coupling", "program": "dft", "known_error": "In our tests on 11 semiconductors with no atom heavier than tellurium, r²SCAN's split-off energies were typically 5% under the measured ones (in Carrier and Wei, arXiv:cond-mat/0403409), while its gaps are usually too narrow, and its spin splittings have had only one test against measurement (Sakano et al., arXiv:1205.3005)."}, "notes": ["The bands, and so the gap, were made self-consistent with spin–orbit coupling, with no atom moved.", "The crystal has an inversion, which with time reversal keeps every level twofold, so no band's spins are split.", "Coordinates of k are in the reciprocal axes of the conventional cell.", "The remaining notes are on the crystal's structure and ground state.", "r²SCAN puts Cu's and Ag's filled d levels too high, so such a compound's gap is typically 0.8 to 1.5 eV too narrow, and can close."], "structure": {"cell": {"a": 7.307, "b": 13.232, "c": 12.416, "beta": 125.55}, "sites": [["Ag", "4e", 0.0675, 0.2241, 0.068], ["La", "4e", 0.4619, 0.2155, 0.9758], ["P", "4e", 0.0074, 0.5977, 0.2554], ["P", "4e", 0.119, 0.6139, 0.7367], ["P", "4e", 0.338, 0.6273, 0.1937], ["P", "4e", 0.4278, 0.0875, 0.696], ["O", "4e", 0.0808, 0.5146, 0.7931], ["O", "4e", 0.0869, 0.1411, 0.8962], ["O", "4e", 0.0964, 0.6202, 0.1671], ["O", "4e", 0.1919, 0.6017, 0.4], ["O", "4e", 0.1934, 0.1639, 0.2937], ["O", "4e", 0.2133, 0.6906, 0.8438], ["O", "4e", 0.3037, 0.579, 0.714], ["O", "4e", 0.3183, 0.7102, 0.1058], ["O", "4e", 0.3454, 0.1582, 0.5828], ["O", "4e", 0.3521, 0.5235, 0.1329], ["O", "4e", 0.3592, 0.1063, 0.7861], ["O", "4e", 0.4811, 0.1324, 0.1618]], "relaxed_in": "r²SCAN", "starting_structure": "a measured one from the Crystallography Open Database"}, "values": {"r²SCAN_gap_without_the_coupling_eV": 4.37, "r²SCAN_gap_with_the_coupling_eV": 4.3, "valence_top_at": "near k = (0.08, 0, −0.17)", "conduction_bottom_at": "Γ", "valence_spin_splitting_meV": 0, "valence_spin_splitting_coefficient_α_eV_Å": 0, "conduction_spin_splitting_meV": 0, "conduction_spin_splitting_coefficient_α_eV_Å": 0}, "ground_state": {"method": "r²SCAN", "program": "dft", "energy_above_hull_meV_per_atom": 0, "magnetic_order": "none"}, "notes_on_the_results": {"notes": ["Without the coupling, neither edge is a threefold level that lies clear of the other bands, so no split-off energy is given."]}, "run_times": {"this_property": ["r²SCAN+SOC single point with band energies (72 atoms, 12 k-points, with a search for the band edges over many further k-points): 98 s on 16 vCPUs (AMD EPYC)."]}}